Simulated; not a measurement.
{"formula": "CaMgZn17", "space_group": "R3m", "property": "relaxed structure and formation energy", "method": {"name": "r²SCAN", "program": "dft", "known_error": "On alloys and other crystals with few anions or none in our tests, it missed measured formation enthalpies by 0.05 eV per atom and volumes by 1.5% on average. Its competing phases and elements may have used any of our builds. Put on one zero, their energies agreed within 0.13 meV per atom in nine of ten, but about one magnetic run in fifty ended in another state."}, "notes": ["A learned potential took the relaxation's first steps, and DFT finished it. No distortion of lower symmetry was looked for, except any that an order of spins or orbitals brings, so the crystal may be unstable against one.", "The hull is built from a list of measured and predicted phases of these elements, in the same method. Most of those were relaxed by a learned potential and then loosely by DFT, which in a few left the potential's cell as it was.", "The states at the Fermi level are averaged over about 0.1 eV.", "A label such as Zn1 counts that element's sites, in the structure's order.", "The formation energy is relative to fcc Ca, hcp Mg and hcp Zn.", "Our list of phases has no other structure of this formula, so none was compared."], "values": {"formation_energy_eV_per_atom": -0.112, "energy_above_hull_meV_per_atom": 57, "cohesive_energy_eV_per_atom": 1.63, "band_gap_eV": 0.0, "states_at_fermi_level_per_eV_per_atom": 0.27, "unenhanced_sommerfeld_coefficient_mJ_per_K2_per_mol_of_atoms": 0.65, "density_g_per_cm3": 6.63, "volume_Å3_per_atom": 15.51, "magnetic_order": "none", "dimensions_of_bonding": 3, "is_polar": true, "nearest_neighbours_Å": {"Zn–Zn": 2.54, "Mg–Zn": 3.04, "Ca–Zn": 3.14}, "neighbours": {"Ca": "19 Zn at 3.14 to 3.36 Å", "Mg": "16 Zn at 3.04 to 3.39 Å", "Zn1": "13 Zn at 2.63 to 3.01 Å and 1 Mg at 3.17 Å", "Zn2": "13 Zn at 2.63 to 2.95 Å and 1 Ca at 3.14 Å", "Zn3": "9 Zn at 2.54 to 2.75 Å, 1 Ca at 3.17 Å and 2 Mg at 3.31 and 3.39 Å [distorted icosahedron]", "Zn4": "10 Zn at 2.54 to 2.72 Å and 1 Ca at 3.33 Å", "Zn5": "9 Zn at 2.54 to 2.85 Å, 1 Mg at 3.04 Å and 2 Ca at 3.35 and 3.36 Å [distorted icosahedron]", "Zn6": "10 Zn at 2.54 to 3.01 Å, 1 Mg at 3.10 Å and 1 Ca at 3.14 Å"}, "lowest_mixture_of_other_formulas": [{"formula": "Ca4Zn51", "space_group": "R-3", "share_of_atoms": 0.724, "formation_energy_eV_per_atom": -0.196, "structure_is_from": "the Materials Project"}, {"formula": "Mg2Zn11", "space_group": "Pm-3", "share_of_atoms": 0.22, "formation_energy_eV_per_atom": -0.084, "structure_is_from": "the Materials Project"}, {"formula": "MgZn2", "space_group": "P6_3/mmc", "share_of_atoms": 0.056, "formation_energy_eV_per_atom": -0.165, "structure_is_from": "the Materials Project"}], "energy_above_that_mixture_meV_per_atom": 57}, "structure": {"cell": {"a": 8.875, "c": 12.956}, "sites": [["Ca", "3a", 0, 0, 0], ["Mg", "3a", 0, 0, 0.3095], ["Zn", "3a", 0, 0, 0.5544], ["Zn", "3a", 0, 0, 0.7576], ["Zn", "9b", 0.1657, 0.8343, 0.1463], ["Zn", "9b", 0.1703, 0.8297, 0.4972], ["Zn", "9b", 0.1719, 0.8281, 0.8401], ["Zn", "18c", 0.0347, 0.3641, 0.3278]], "relaxed_in": "r²SCAN", "before_relaxation": {"source": "a calculated one from the Alexandria database", "space_group": "R3m", "cell": {"a": 9.033, "c": 13.149}, "sites": [["Ca", "3a", 0, 0, 0], ["Mg", "3a", 0, 0, 0.3029], ["Zn", "3a", 0, 0, 0.5474], ["Zn", "3a", 0, 0, 0.7574], ["Zn", "9b", 0.1663, 0.8337, 0.1452], ["Zn", "9b", 0.1717, 0.8283, 0.4981], ["Zn", "9b", 0.1736, 0.8264, 0.8406], ["Zn", "18c", 0.034, 0.3628, 0.3281]]}}, "notes_on_the_results": {"notes": ["No lower state came from starting with parallel spins."]}, "run_times": {"relaxation_and_ground_state": ["The learned potential PET-MAD, first guess at the structure, which DFT may not use (19 atoms): 16 s on 4 vCPUs (AMD EPYC).", "r²SCAN single point, 2 runs (19 atoms): 23 s (112 k-points, light settings) and 26 s (32 k-points, spin-polarised) on 4 vCPUs (Intel Xeon).", "r²SCAN single point, 3 runs (19 atoms): from 10 s to 24 s (both of those: 112 k-points, spin-polarised, light settings) on 16 vCPUs, summing to 50 s.", "r²SCAN relaxation (19 atoms, 175 k-points, 4 steps): 11 s on 16 vCPUs (AMD EPYC).", "r²SCAN single point with band energies (19 atoms, 175 k-points, bands at 98 k-points): 25 s on 16 vCPUs (AMD EPYC).", "Together these used 27 vCPU-minutes."]}}